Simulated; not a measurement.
{"formula": "LaZn3P3", "space_group": "Pnma", "property": "orbital make-up of the electronic states", "method": {"name": "r²SCAN, with Löwdin's projections of the states", "program": "our DFT code", "known_error": "In our tests on 61 crystals, our DFT code and VASP agreed within 0.05 eV on a centre and 1 point on a share nine times in ten, but another choice of orbitals often changes a share by 10 to 60% of itself, and typically moves a centre by 0.1 eV, or by 0.3 for an early metal's d and 0.7 for a metal's p."}, "notes": ["Our DFT code projects the states on free atoms' orbitals, made orthogonal by Löwdin's method, and our own script averages over energy, so counts and shares are approximate.", "A shell's centre is the mean energy of the middle 80% of its filled states, over all its element's atoms, and its marks are the means around their 10% and 90% points. Its count includes its share of the bonds, so a formally empty shell has one too.", "In our tests against measurement (in arXiv:1505.05245 and arXiv:2007.11150), r²SCAN put the d states of Zn and Cd 1.6 to 3.2 eV too high.", "The shares of the highest filled and the lowest empty state are means over any states that are degenerate with them. Those within 0.3 eV can differ, since a flatter band nearby can outweigh that state.", "The rest of the states lies in shells that aren't named, such as most elements' outer s, or in no orbital, as between the atoms. Most metals' empty p shells aren't projected on, so their neighbours' counts and shares take in part of that weight.", "The d shell of La is wide enough to take in part of the neighbours' states, so its weight in the filled states can be too high.", "The f shell of La is empty in the free atom, so its count is mixed in from other states, and its weight in the filled states depends much on the projection.", "r²SCAN puts the empty f levels of La too low, so their share of the lowest empty states can be too high."], "caution": "The crystal's structure or ground state is in some doubt; see the notes after the results.", "values": {"filled_shells": {"La 5d": {"electrons_per_atom": 2.0, "centre_eV": null, "lower_mark_eV": null, "upper_mark_eV": -1.2}, "La 4f": {"electrons_per_atom": 0.2, "centre_eV": -1.78, "lower_mark_eV": -5.3, "upper_mark_eV": -0.5}, "Zn 3d": {"electrons_per_atom": 10.0, "centre_eV": -7.34, "lower_mark_eV": -7.7, "upper_mark_eV": -6.8}, "P 3p": {"electrons_per_atom": 4.4, "centre_eV": -2.79, "lower_mark_eV": -6.0, "upper_mark_eV": -0.9}}, "shares_within_0.3_eV_of_the_valence_band_top_percent": {"P 3p": 78, "La 5d": 6, "La 4f": 5, "Zn 3d": 4, "the rest": 5}, "shares_within_0.3_eV_of_the_conduction_band_bottom_percent": {"La 5d": 59, "P 3p": 14, "La 4f": 4, "Zn 3d": 2, "the rest": 21}, "shares_of_the_highest_filled_state_percent": {"P 3p": 79, "La 4f": 8, "La 5d": 5, "Zn 3d": 4, "the rest": 3}, "shares_of_the_lowest_empty_state_percent": {"La 5d": 64, "P 3p": 10, "Zn 3d": 2, "La 4f": 2, "the rest": 23}}, "structure": {"cell": {"a": 12.206, "b": 3.972, "c": 11.276}, "sites": [["La", "4c", 0.1597, 0.25, 0.0624], ["Zn", "4c", 0.052, 0.25, 0.7647], ["Zn", "4c", 0.2193, 0.25, 0.3487], ["Zn", "4c", 0.4319, 0.25, 0.965], ["P", "4c", 0.1361, 0.25, 0.5652], ["P", "4c", 0.3557, 0.25, 0.7658], ["P", "4c", 0.4111, 0.25, 0.3796]], "relaxed_in": "r²SCAN", "starting_structure": "a guess, made by putting other elements into another crystal's structure, and relaxing or resizing it with learned potentials"}, "ground_state": {"method": "r²SCAN", "program": "our DFT code", "energy_above_hull_meV_per_atom": 0, "magnetic_order": "none"}, "notes_on_the_results": {"notes": ["Part of La 5d lies far down, among the s bands, which pull its lower mark down to −10.0 eV, and can pull its centre too, which comes out at −3.69 eV, so neither is given as a value.", "Energies are from the valence-band top, and states are counted down to −12 eV, or −17 for La 5d, Zn 3d and P 3p. A shell may have gaps between its marks, so its centre is a mean and needn't be a level. Weight in a distant band can pull a mark far out, and the centre too.", "The remaining notes are on the crystal's structure and ground state.", "In r²SCAN, a gap as narrow as this crystal's is often half the real one, or less."]}, "run_times": {"this_property": ["Our DFT code, r²SCAN single point with density of states (28 atoms, 72 k-points, 350-point k-mesh for the density of states): 59 s on 16 vCPUs (AMD EPYC)."]}}